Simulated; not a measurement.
{"formula": "CuH10C10P2O2I", "space_group": "C2", "property": "electronic permittivity and Born charges", "method": {"name": "HSE06 perturbation theory, with the ions held, on the structure from r²SCAN+rVV10", "program": "dft", "known_error": "In our tests of HSE06 on 19 crystals without moments, the electronic permittivity was typically 2% from the measured one, and at worst 35% too low, but no tested crystal was molecular or hydrogen-bonded."}, "notes": ["The indices and the reflectance, at normal incidence, hold well below the gap and above the vibrations, and the polarisability is by Clausius and Mossotti's relation. A single permittivity is a mean over directions, and the single index and the reflectance follow from the mean electronic permittivity. The principal indices are listed lowest first, and the birefringence is their spread.", "Tensors have x along a and y in the plane of a and b, and a Born tensor is that of the atom at its site's listed position, with a row for each direction of the field. An element's sites are numbered in the structure's order.", "The structure's stability wasn't tested in HSE06.", "The values leave out spin–orbit coupling.", "The remaining notes are on the crystal's structure and ground state.", "r²SCAN binds monovalent Cu in halides too weakly against divalent Cu and the metal, by 0.3 to 0.5 eV for each Cu atom in our tests against measurement. So it makes the real CuCl, CuBr and CuI unstable, and halides with less Cu too stable.", "r²SCAN+rVV10 puts Cu's and Ag's filled d levels too high, so such a compound's gap is typically 0.6 to 1.1 eV too narrow, and can close."], "caution": "Some of these results are doubtful; see the notes after them.", "structure": {"cell": {"a": 21.268, "b": 7.343, "c": 4.028, "beta": 91.37}, "sites": [["Cu", "2a", 0, 0.0002, 0], ["H", "4c", 0.0609, 0.4568, 0.1776], ["H", "4c", 0.12, 0.8647, 0.6324], ["H", "4c", 0.1587, 0.6186, 0.0729], ["H", "4c", 0.2458, 0.1655, 0.604], ["H", "4c", 0.2475, 0.4727, 0.809], ["C", "4c", 0.0986, 0.3865, 0.0533], ["C", "4c", 0.1538, 0.0985, 0.7557], ["C", "4c", 0.1542, 0.4774, 0.9945], ["C", "4c", 0.2045, 0.2165, 0.7267], ["C", "4c", 0.2049, 0.3948, 0.8417], ["P", "4c", 0.0849, 0.1631, 0.9502], ["O", "4c", 0.1604, 0.9279, 0.6308], ["I", "2b", 0, 0.7652, 0.5]], "relaxed_in": "r²SCAN+rVV10", "starting_structure": "a measured one from the Crystallography Open Database"}, "values": {"electronic_permittivity": 3.39, "refractive_index": 1.84, "principal_refractive_indices": [1.689, 1.876, 1.95], "birefringence": 0.261, "reflectance_below_the_gap": 0.088, "electronic_polarisability_Å3_per_formula_unit": 33.3, "electronic_permittivity_tensor": [[3.64, 0, -0.35], [0, 3.52, 0], [-0.35, 0, 3.01]], "born_charges_e": [{"site": "Cu", "mean": 0.4, "tensor": [[-0.45, 0, -0.09], [0, 0.47, 0], [0.13, 0, 1.17]]}, {"site": "H1", "mean": 0.17, "tensor": [[0.09, -0.03, 0.02], [-0.09, 0.26, 0.04], [-0.02, 0.03, 0.16]]}, {"site": "H2", "mean": 0.53, "tensor": [[0.68, 0.23, 0.11], [0.14, 0.55, -0.03], [0.22, 0.11, 0.35]]}, {"site": "H3", "mean": 0.09, "tensor": [[0.15, -0.06, 0.02], [-0.09, -0.05, -0.1], [0.01, -0.07, 0.16]]}, {"site": "H4", "mean": 0.11, "tensor": [[0.02, -0.06, 0.1], [0.02, 0.15, -0.07], [0.09, -0.03, 0.17]]}, {"site": "H5", "mean": 0.11, "tensor": [[0.07, -0.01, 0.04], [-0.01, 0.08, 0.01], [0.03, 0.01, 0.19]]}, {"site": "C1", "mean": -0.21, "tensor": [[-0.27, 0.27, 0.1], [-0.1, -0.07, 0.11], [-0.06, 0, -0.28]]}, {"site": "C2", "mean": 0.5, "tensor": [[-0.25, -0.68, -0.15], [-0.21, 1.36, 0.61], [-0.08, 0.92, 0.39]]}, {"site": "C3", "mean": -0.22, "tensor": [[-0.5, -0.04, 0.1], [-0.06, -0.09, 0.1], [0.06, 0.01, -0.09]]}, {"site": "C4", "mean": -0.17, "tensor": [[0.03, 0.22, -0.04], [-0.33, -0.38, 0.04], [-0.17, -0.12, -0.16]]}, {"site": "C5", "mean": 0.04, "tensor": [[0.21, -0.25, -0.17], [0.12, 0.05, 0.03], [-0.04, 0.11, -0.14]]}, {"site": "P", "mean": 0.47, "tensor": [[1.06, 0.55, -0.18], [0.77, 0.29, -0.22], [0, -0.14, 0.07]]}, {"site": "O", "mean": -1.1, "tensor": [[-0.67, 0.15, 0.06], [0.12, -1.89, -0.46], [-0.05, -0.79, -0.74]]}, {"site": "I", "mean": -1.04, "tensor": [[-0.79, 0, 0.06], [0, -1.01, 0], [-0.11, 0, -1.33]]}]}, "ground_state": {"method": "r²SCAN+rVV10", "program": "dft", "energy_above_hull_meV_per_atom": 258, "magnetic_order": "none"}, "notes_on_the_results": {"notes": ["Those differ slightly, which adds to the error of any difference between the runs, and can by itself fail a check.", "The field's k-mesh was a little too coarse. So HSE06's response is corrected by two thirds of the change that r²SCAN shows from that mesh to a converged one, since HSE06's electronic permittivity changed by about that share in our tests. Uncorrected, the mean electronic permittivity is 3.37."]}, "run_times": {"this_property": ["HSE06 single point (26 atoms, 15 k-points): 21 s on 16 vCPUs (AMD EPYC).", "HSE06 DFPT permittivity and Born charges with their ground state (26 atoms, 15 k-points): 13 min on 16 vCPUs (AMD EPYC).", "r²SCAN DFPT permittivity and Born charges with their ground state (26 atoms, 15 k-points): 45 s on 16 vCPUs (AMD EPYC).", "r²SCAN DFPT permittivity and Born charges with their ground state (26 atoms, 48 k-points, further k-points of its own for the field's response): 47 s on 16 vCPUs (AMD EPYC).", "Together these used 3.8 vCPU-hours."]}}